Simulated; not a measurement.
{"formula": "Ba3Sr5Ti8O24", "space_group": "P4/mmm", "property": "effective masses", "method": {"name": "r²SCAN without spin–orbit coupling or phonons, as the bare bands' conductivity masses, averaged over each edge's carriers at 300 K", "program": "The DFT code and BoltzTraP2 26.3.1", "known_error": "In our tests against HSE06 with spin–orbit coupling, r²SCAN's mean masses were 8% off for the electrons of 12 semiconductors and 13% off for the holes of nine, which were mostly too light."}, "notes": ["A carrier's mass is the harmonic mean over directions.", "The distance to the next band is the least at one k-point, among the states within 0.1 eV of the edge.", "The calculated cell is nearly 4 copies of a smaller one. That folds the bands, so the next band can be the same one, brought from another wavevector.", "The remaining notes are on the crystal's structure and ground state.", "The gap in r²SCAN is typically 20 to 30% too narrow, by our tests."], "values": {"electron_mass_mₑ": 0.71, "electron_density_of_states_mass_mₑ": 2.4, "effective_density_of_conduction_states_at_300_K_per_cm3": 9.6e+19, "distance_to_the_next_conduction_band_eV": 0.0, "hole_mass_mₑ": 1.9, "hole_masses_by_direction_mₑ": {"in the ab plane": 1.9, "along c": 2.0}, "hole_density_of_states_mass_mₑ": 5.7, "effective_density_of_valence_states_at_300_K_per_cm3": 3.4e+20, "distance_to_the_next_valence_band_eV": 0.0}, "structure": {"cell": {"a": 7.88, "c": 7.879}, "sites": [["Ba", "1a", 0, 0, 0], ["Ba", "2f", 0, 0.5, 0], ["Sr", "1b", 0, 0, 0.5], ["Sr", "1c", 0.5, 0.5, 0], ["Sr", "1d", 0.5, 0.5, 0.5], ["Sr", "2e", 0, 0.5, 0.5], ["Ti", "8r", 0.2513, 0.2513, 0.2538], ["O", "4j", 0.2534, 0.2534, 0], ["O", "4k", 0.2515, 0.2515, 0.5], ["O", "8s", 0.251, 0, 0.2575], ["O", "8t", 0.2528, 0.5, 0.2554]], "relaxed_in": "r²SCAN", "starting_structure": "a calculated one from the Materials Project"}, "ground_state": {"method": "r²SCAN", "program": "dft", "energy_above_hull_meV_per_atom": 5, "magnetic_order": "none"}, "notes_on_the_results": {"notes": ["Three bands meet at the conduction bottom, to within 5 meV.", "Three bands meet at the valence top, to within 5 meV."]}, "run_times": {"this_property": ["r²SCAN single point with band energies, 6 runs (40 atoms, 3×3×3 k-mesh): from 13 s (bands at 20 k-points) to 72 s (bands at 320 k-points) on 16 vCPUs (AMD EPYC), summing to 4.8 min.", "r²SCAN single point with band energies (40 atoms, 3×3×3 k-mesh, bands at 1 k-point): 18 s on 4 vCPUs (AMD EPYC).", "BoltzTraP2, band interpolation and Boltzmann transport (40 atoms, 15 bands, 597 irreducible k-points): 10 s on 4 vCPUs (AMD EPYC).", "Together these used 79 vCPU-minutes."]}}